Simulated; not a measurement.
{"step": "(CH3)2NNH2* → N(CH3)2* + NH2*", "covered_by": "O*, 10 in the cell, or 9.8 a nm²", "face": "Ru(0001)", "about": "Part of a network of reactions for the thermal atomic layer deposition of Ru on itself. The slab was cut from the crystal at rev-vdW-DF2's lattice (a = 2.711, c = 4.276 Å), and is 6.4 Å thick, with its lowest 50% of atoms held. In rev-vdW-DF2's tests of this slab with Cl, CO and an adatom, a finer k-mesh than the energies' moved an energy of adsorption by up to 0.01 eV (0.5%), a wider cell (where the site was the same) by 0.01 eV (0.6%), and more held layers by 0.07 eV (3.3%), where the percentages are of those energies' mean size.", "method": "Plane-wave PAW DFT in our DFT code. rev-vdW-DF2 made the structures and vibrations, from starts that learned potentials proposed, and r²SCAN+rVV10, optB88-vdW and RPBE are single points on those structures. optB88-vdW is close kin to rev-vdW-DF2, so their agreement shows little. RPBE has no dispersion, so it binds large fragments too weakly, to the slab and to each other. A star marks what is adsorbed. Energies are electronic, with no zero-point energy unless they say so. PET-MAD ran with D3 dispersion. The slab is Ru64, with its lowest 32 atoms held, in a cell of 1.02 nm² by 25 Å, with a dipole correction. Its k-mesh is 2×2 shifted for structures and 3×3 shifted for energies, which are extrapolated from a Gaussian smearing of 0.2 eV. Each energy had a search for lower electronic states. rev-vdW-DF2's also tested for a magnet, and the other methods have spin only where it found one. In a bond or a structure the slab's atoms are marked (s) and the layer's (l), and z is from the slab's highest atom under the layer alone. Atoms count as bonded within 1.22 times the sum of their covalent radii plus 0.1 Å, and hollows of different stacking aren't told apart. Wavenumbers are with the slab held still, so by the reduced mass the stretch of a bond to one of its atoms is too low, by up to about half where that atom is much the lighter. The layer is held still too, so the stretch of a heavy atom's bond to one of its light atoms can be several times too low. The layer's copies are spectators, and whatever the equation names is added to them. Every structure has that same count, which stay whole on the slab but are arranged anew, and its energy is taken against the layer alone, as its own search arranged it, which needn't be the lowest way. What is added can squeeze the spectators into the rest of a small cell, which can cost more than on a wide face at this coverage. Only a metal atom that is added, bare or in a complex, may bond to spectators, and not if one of its ligands is their like. Any other bond to one counts as another species, and so as another step. Whether such a layer would form, or last at a process's temperature, isn't tested here. Each reactant and product is at its lowest found, in a cell of its own with the whole layer.", "the_layer_alone_in_rev-vdW-DF2": {"copies_by_their_bonds": {"O to 3 Ru": 10}}, "search": "The learned potential PET-MAD began 18 scans and 40 guesses with the bonds half made, tried tops in 64 further arrangements of the spectators, and refined the lowest. DFT tried 2 of its lowest paths, and a lower one may exist. Moves between sites, of the spectators too, are taken to be faster than the step.", "known_errors": ["Against 15 barriers of small molecules on Ru, Rh, Ir and NiAl, derived from measurements (three are those of functionals that match molecular beams, one of them RPBE), the mean absolute error was 0.41 eV (46% of the mean size) in rev-vdW-DF2, 0.50 (55%) in r²SCAN+rVV10, 0.35 (39%) in optB88-vdW and 0.16 (18%) in RPBE. On average rev-vdW-DF2 put the 7 from the gas 0.56 eV (77%) too low, the 5 splittings on the surface 0.29 eV (31%) too low and the 3 recombinations 0.28 eV (22%) too high. In rev-vdW-DF2, 29 differences between them of over 0.2 eV (0.87 on average) were 58% off, and 86% had the right sign. So rev-vdW-DF2 missed our pass mark (0.2 eV and 25%, with differences under 50% off and 85% right in sign). RPBE met it. Trends between faces are barely tested. No measured case had a halogen, a precursor or a large ligand, or was on Mo or a silicide.", "That check is of clean faces. Among spectators only two values were checked, water's binding among O on Ru and CO's barrier to burning among O on Rh (with 0.44 of a layer, against the measured 0.5), and the mean absolute error was 0.18 eV (20% of the mean size) in rev-vdW-DF2, 0.33 (37%) in r²SCAN+rVV10, 0.18 (21%) in optB88-vdW and 0.27 (30%) in RPBE. These are too few for a pass.", "A lower arrangement may exist. A fragment that is no step's reactant has seldom had such a start.", "Of 161 random states and tops on covered faces, a search twice as long from another seed found one lower by over 0.1 eV for 29 (18%), by 1.12 eV at most, and only a higher one for 25. It found one for 1 of the 2 that had none.", "In 14 random cases with no spin in the narrower cells, VASP's r²SCAN+rVV10 gave the saddles' heights over their two ends within 0.008 eV of this program's on average (1.0% of their mean size), and 0.04 eV at worst."], "outcome": "The top is a saddle that was converged on DFT's forces, with a negative curvature along its mode. DFT relaxations from its two sides gave the structures before and after it. Those could stop at 0.05 eV/Å, so either may be a shelf and no true minimum.", "top_above_the_reactants_eV": {"covered": {"rev-vdW-DF2": 0.7, "r²SCAN+rVV10": 0.84, "optB88-vdW": 0.66, "RPBE": 0.74, "range": "0.18 eV, 24% of their mean size (0.18 eV without RPBE)"}, "clean": {"rev-vdW-DF2": 0.34, "r²SCAN+rVV10": 0.44, "optB88-vdW": 0.3, "RPBE": 0.34}}, "top_above_the_free_molecule_eV": {"covered": {"rev-vdW-DF2": -1.31, "r²SCAN+rVV10": -1.52, "optB88-vdW": -1.41, "RPBE": 0.28, "range": "1.80 eV, 159% of their mean size (0.21 eV without RPBE)", "signs": "differ, but only by RPBE's"}, "clean": {"rev-vdW-DF2": -1.47, "r²SCAN+rVV10": -1.63, "optB88-vdW": -1.51, "RPBE": -0.15}}, "rise_of_the_top_from_the_clean_face_eV": {"rev-vdW-DF2": 0.16, "r²SCAN+rVV10": 0.1, "optB88-vdW": 0.1, "RPBE": 0.43, "range": "0.33 eV, 167% of their mean size (0.06 eV without RPBE)", "signs": "agree"}, "rates": {"about": "By transition-state theory, at kT/h over the highest in free energy of the top and the two sides, with no tunnelling, diffusion or count of equivalent paths. Where two fragments meet, a constant is per site, and is to be multiplied by both coverages. The adsorbate's atoms vibrate harmonically on a rigid slab, with imaginary modes and those under 50 cm⁻¹ raised to that, which understates the entropy of what is loosely bound. They leave out the layer's own vibrations and the entropy of its arrangements. The products apart have no energy here, so no rise to them is counted.", "°C": [200, 300, 400], "forward": {"rev-vdW-DF2_zero_point_change_to_the_top_eV": -0.15, "rev-vdW-DF2_prefactor_over_the_top_at_300_°C_per_s": "1.7e+13", "log10_rate_constant_per_s": {"rev-vdW-DF2": [7.3, 8.4, 9.2], "r²SCAN+rVV10": [5.8, 7.2, 8.2], "optB88-vdW": [7.6, 8.7, 9.5], "RPBE": [6.8, 8.0, 8.9], "range": [1.8, 1.5, 1.3], "range_without_RPBE": [1.8, 1.5, 1.3]}}, "from_the_gas": {"about": "Of an ideal gas that is trapped at every collision, and then either leaves or takes this step, on 15 sites a nm². It assumes a free way to where the path begins, which may be a ready hole in the layer, so the real chance may be orders of magnitude lower.", "collisions_per_site_and_s_at_10_Pa": [10000.0, 9500.0, 8700.0], "log10_chance_per_collision_if_the_way_in_is_free": {"rev-vdW-DF2": [0.0, 0.0, 0.0], "r²SCAN+rVV10": [0.0, 0.0, 0.0], "optB88-vdW": [0.0, 0.0, 0.0], "RPBE": [-7.9, -7.3, -6.8], "range": [7.9, 7.3, 6.8], "range_without_RPBE": [0.0, 0.0, 0.0]}}}, "in_rev-vdW-DF2": {"apart": {"(CH3)2NNH2*": "N to 1 Ru (×2)"}, "along_the_path": {"before": {"eV_against_the_top_on_the_structures_mesh": -0.7, "parting_N5–N10_Å": 1.49, "bonded": "N to 1 Ru (×2)"}, "top": {"eV_against_the_top_on_the_structures_mesh": 0.0, "parting_N5–N10_Å": 2.29, "bonded": "N to 1 Ru (×2)"}, "after": {"eV_against_the_top_on_the_structures_mesh": -0.15, "parting_N5–N10_Å": 3.1, "bonded": "N to 1 Ru (×2)"}}, "at_the_top": {"bonds_to_the_slab_Å": {"N5–Ru(s)": [2.07], "N10–Ru(s)": [1.98]}, "own_bonds_Å": {"C1–N5": 1.46, "N5–C6": 1.46}, "bader_charge_e": -0.06, "bader_charges_e": {"C1": 0.3, "N5": -0.82, "C6": 0.31, "N10": -0.89}, "work_function_eV": {"the_layer_alone": 6.38, "with_it": 5.1}, "wavenumbers_cm-1": "137i 97 137 151 183 230 257 278 288 328 473 496 553 619 727 878 980 1040 1066 1111 1180 1366 1383 1399 1413 1425 1444 1452 2893 2902 2956 2967 3030 3064 3329 3452", "to_the_nearest_spectators_Å": ["H2–O(l) 2.01", "H7–O(l) 2.38", "H9–O(l) 2.44"], "structure_Å": "C1 0.00 0.00 2.95; H2 -1.05 -0.09 2.64; H3 0.05 0.39 3.98; H4 0.43 -1.02 2.94; N5 0.77 0.86 2.05; C6 1.91 1.40 2.78; H7 2.41 2.21 2.23; H8 1.59 1.78 3.76; H9 2.66 0.60 2.94; N10 -0.51 2.74 1.89; H11 0.08 3.39 2.41; H12 -1.30 2.40 2.44; Ru(s) 0.74 0.60 0.00; Ru(s) -0.62 2.86 -0.08; O(l) -1.98 -1.01 1.12; O(l) 2.06 4.39 1.33; O(l) 3.33 -0.95 1.18"}}, "doubts": ["The barrier to getting through the layer from the gas has no estimate here, and may be what limits this step."], "run_times": ["a search for a fragment's layers with the learned potential PET-MAD (82 atoms): 707 s on 16 vCPUs (AMD EPYC).", "anneals by molecular dynamics, and relaxations with a learned potential, and not DFT (74 atoms): 107 s on one shared H100.", "relaxations with a learned potential, and not DFT (74 atoms): 1 s on one shared H100.", "rev-vdW-DF2 relaxation of a slab in our DFT code, 4 runs (74 atoms): 36 to 42 s each on 16 vCPUs (AMD EPYC).", "rev-vdW-DF2 single point on a slab in our DFT code, with a search for lower electronic states, 4 runs (74 to 86 atoms): 19 to 456 s each on 16 vCPUs (AMD EPYC, Intel Xeon).", "a search for a fragment's poses with the learned potential PET-MAD (76 atoms): 376 s on 16 vCPUs (AMD EPYC).", "a search for a step's saddles with the learned potential PET-MAD, 2 runs (76 to 86 atoms): 969 to 1,632 s each on 16 vCPUs (AMD EPYC, Intel Xeon).", "a search for a fragment's poses among spectators with the learned potential PET-MAD (86 atoms): 401 s on 16 vCPUs (Intel Xeon).", "rev-vdW-DF2 search for a saddle and its ends in our DFT code, with the learned potential PET-MAD choosing the steps (86 atoms): 683 s on 16 vCPUs (AMD EPYC).", "r²SCAN+rVV10 single point on a slab in our DFT code, with a search for lower electronic states, 2 runs (74 to 86 atoms): 116 to 175 s each on 16 vCPUs (AMD EPYC).", "optB88-vdW single point on a slab in our DFT code, with a search for lower electronic states, 2 runs (74 to 86 atoms): 38 to 159 s each on 16 vCPUs (AMD EPYC, Intel Xeon).", "RPBE single point on a slab in our DFT code, with a search for lower electronic states, 2 runs (74 to 86 atoms): 33 to 48 s each on 16 vCPUs (AMD EPYC).", "rev-vdW-DF2 force constants of an adsorbate by finite differences in our DFT code, 2 runs (86 atoms): 506 to 1,248 s each on 16 vCPUs (AMD EPYC, Intel Xeon)."]}